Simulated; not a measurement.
{"formula": "K2BaSb2O7", "space_group": "I4/mmm", "property": "Mössbauer parameters", "of": {"nucleus": "121Sb"}, "method": {"name": "r²SCAN", "program": "dft", "known_error": "In our tests its isomer shifts missed 16 measured ones by 0.5 mm/s on average, and its quadrupole couplings missed 83 measured ones of various elements, three of them Sb's, by 10% in the median."}, "notes": ["The parameters are for atoms at rest. Velocities are for the γ ray of 37.13 keV. The coupling is eQVzz, for the ground level's tabulated quadrupole moment Q of −543 mb (Stone, IAEA, INDC(NDS)-0833, 2021).", "The isomer shift is against InSb, from the density at the nucleus by a straight line that is fitted to the measured shifts of 16 sites. In our tests that line put InSb itself at +0.47 mm/s, and not at zero. How well it ranks similar crystals hasn't been tested.", "Spin–orbit coupling is left out, which can move the gradients at and beside Sb. In our tests it moved some heavy elements' by next to nothing, and Bi's in Bi₂Se₃ by over half."], "structure": {"cell": {"a": 4.027, "c": 21.717}, "sites": [["K", "4e", 0, 0, 0.1942], ["Ba", "2a", 0, 0, 0], ["Sb", "4e", 0, 0, 0.4028], ["O", "2b", 0, 0, 0.5], ["O", "4e", 0, 0, 0.3163], ["O", "8g", 0, 0.5, 0.0882]], "relaxed_in": "r²SCAN", "starting_structure": "a calculated one, made by putting other elements into a structure from the Materials Project or the Crystallography Open Database and relaxing it with the learned potential PET-OMat"}, "values": {"sites": {"Sb": {"isomer_shift_mm_per_s": 7.45, "quadrupole_coupling_mm_per_s": 6.32, "Vzz_1e21_V_per_m2": -14.4, "asymmetry": 0, "Vzz_axis": "along c (towards a neighbouring O)"}}}, "ground_state": {"method": "r²SCAN", "program": "dft", "energy_above_hull_meV_per_atom": 44, "magnetic_order": "none"}, "notes_on_the_results": {"notes": ["By Löwdin's projections, Sb's valence shell holds 0.97 s and 1.79 p electrons, of which the p orbital along the axis of Vzz holds 0.59 electrons, and the two across it 0.60 each on average. These counts move charge from anions to cations, so they compare only between sites with like neighbours, and to about 0.03 electron. In our tests an imbalance of under 0.2 electron followed the gradient poorly. In a few test crystals an s electron was worth about −19 mm/s of shift, and a p electron +1.", "The remaining notes are on the crystal's structure and ground state.", "At its size, the gap in r²SCAN is typically 20 to 40% too narrow, by our tests, and can be under half the real one."]}, "run_times": {"this_property": ["r²SCAN single point with electric field gradients (12 atoms, 243 k-points): 7 s on 4 vCPUs (AMD EPYC).", "r²SCAN single point (12 atoms, 243 k-points): 9 s on 4 vCPUs (AMD EPYC).", "Together these used 64 vCPU-seconds."]}}